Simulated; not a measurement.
{"formula": "NaTaO3", "space_group": "Pm-3m", "property": "effective masses", "method": {"name": "r²SCAN without spin–orbit coupling or phonons, as the bare bands' conductivity masses, averaged over each edge's carriers at 300 K", "program": "The DFT code and BoltzTraP2 26.3.1", "known_error": "In our tests against HSE06 with spin–orbit coupling, r²SCAN's mean masses were 8% off for the electrons of 12 semiconductors and 13% off for the holes of nine, which were mostly too light."}, "notes": ["The distance to the next band is the least at one k-point, among the states within 0.1 eV of the edge.", "Spin–orbit coupling on its heavy atoms can change the masses markedly.", "The remaining notes are on the crystal's structure and ground state.", "A measured crystal that otherwise matches it is reported with a distortion to a lower symmetry, which the calculated one lacks.", "The gap in r²SCAN is typically 20 to 30% too narrow, by our tests.", "With spin–orbit coupling a gap in r²SCAN is usually too narrow, so it needn't be nearer the real one than the gap without."], "values": {"electron_mass_mₑ": 0.46, "electron_density_of_states_mass_mₑ": 2.1, "effective_density_of_conduction_states_at_300_K_per_cm3": 7.7e+19, "conduction_bottom_at": "Γ", "distance_to_the_next_conduction_band_eV": 0.0, "hole_mass_mₑ": 1.9, "hole_density_of_states_mass_mₑ": 9.2, "effective_density_of_valence_states_at_300_K_per_cm3": 7e+20, "valence_top_at": "R", "distance_to_the_next_valence_band_eV": 0.0}, "structure": {"cell": {"a": 3.945}, "sites": [["Na", "1a", 0, 0, 0], ["Ta", "1b", 0.5, 0.5, 0.5], ["O", "3c", 0, 0.5, 0.5]], "relaxed_in": "r²SCAN", "starting_structure": "a calculated one from the Materials Project"}, "ground_state": {"method": "r²SCAN", "program": "dft", "energy_above_hull_meV_per_atom": 24, "magnetic_order": "none"}, "notes_on_the_results": {"notes": ["Three bands meet at the conduction bottom, to within 5 meV.", "Three bands meet at the valence top, to within 5 meV.", "The remaining notes are on the crystal's structure and ground state.", "The crystal lies 24 meV per atom above another structure of this formula, a measured one (COD 2310716) in space group Pnma."]}, "run_times": {"this_property": ["r²SCAN single point with band energies, 6 runs (5 atoms, 128 k-points): from 4 s (bands at 44 k-points) to 12 s (bands at 320 k-points) on 4 vCPUs (AMD EPYC), summing to 42 s.", "BoltzTraP2, band interpolation and Boltzmann transport (5 atoms, 6 bands, 669 irreducible k-points): 34 s on 4 vCPUs (AMD EPYC).", "Together these used 5.1 vCPU-minutes."]}}